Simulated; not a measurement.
{"formula": "Ga7AlO12", "space_group": "P-1", "property": "relaxed structure and formation energy", "method": {"name": "r²SCAN", "program": "dft", "known_error": "On oxides and halides in our tests, it missed measured formation enthalpies by 0.07 eV per atom and volumes by 1% on average. Its competing phases and elements may have used one too. Put on one zero, their energies agreed within 0.13 meV per atom in nine of ten, but about one magnetic run in fifty ended in another state."}, "notes": ["A learned potential took the relaxation's first steps, and DFT finished it. No distortion of lower symmetry was looked for, except any that an order of spins or orbitals brings, so the crystal may be unstable against one.", "The hull is built from a list of measured and predicted phases of these elements, in the same method. Most of those were relaxed by a learned potential and then loosely by DFT, which in a few left the potential's cell as it was.", "A label such as Ga1 counts that element's sites, in the structure's order.", "The formation energy is relative to α-Ga, fcc Al and O₂ molecules.", "Our list of phases has no other structure of this formula, so none was compared.", "The gap in r²SCAN is typically 20 to 30% too narrow, by our tests."], "caution": "Some of these results are doubtful; see the notes after them.", "values": {"formation_energy_eV_per_atom": -2.238, "energy_above_hull_meV_per_atom": 2, "cohesive_energy_eV_per_atom": 5.12, "band_gap_eV": 3.23, "density_g_per_cm3": 5.68, "volume_Å3_per_atom": 10.34, "magnetic_order": "none", "dimensions_of_bonding": 3, "is_polar": false, "nearest_neighbours_Å": {"Ga–O": 1.83, "Al–O": 1.87}, "neighbours": {"Ga1, Ga4 and Ga5": "6 O at 1.93 to 2.09 Å [GaO₆ octahedron, angles 78 to 105°]", "Ga2, Ga3, Ga6 and Ga7": "4 O at 1.83 to 1.87 Å [GaO₄ tetrahedron, angles 105 to 121°]", "Al": "6 O at 1.87 to 2.00 Å [AlO₆ octahedron, angles 82 to 101°]", "O1": "4 Ga at 1.87 to 2.08 Å", "O2 and O5": "3 Ga at 1.83 to 1.94 Å", "O3, O4 and O9": "3 Ga at 1.83 to 1.93 Å", "O6, O7 and O12": "3 Ga at 1.86 to 2.09 Å and 1 Al at 1.94 to 2.00 Å", "O8, O10 and O11": "2 Ga at 1.83 to 1.94 Å and 1 Al at 1.87 to 1.89 Å"}, "shortest_distances_of_other_pairs_Å": {"Ga–Ga": 2.99, "Ga–Al": 3.01}, "lowest_mixture_of_other_formulas": [{"formula": "Ga2O3", "space_group": "C2/m", "share_of_atoms": 0.875, "formation_energy_eV_per_atom": -2.087, "structure_is_from": "the Materials Project"}, {"formula": "Al2O3", "space_group": "R-3c", "share_of_atoms": 0.125, "formation_energy_eV_per_atom": -3.308, "structure_is_from": "the Materials Project"}], "energy_above_that_mixture_meV_per_atom": 2}, "structure": {"cell": {"a": 7.48, "b": 7.593, "c": 8.363, "alpha": 72.73, "beta": 75.3, "gamma": 67.4}, "sites": [["Ga", "2i", 0.0273, 0.291, 0.2881], ["Ga", "2i", 0.0935, 0.0899, 0.7048], ["Ga", "2i", 0.1635, 0.6586, 0.0444], ["Ga", "2i", 0.2259, 0.4576, 0.4614], ["Ga", "2i", 0.2768, 0.0415, 0.0368], ["Ga", "2i", 0.3427, 0.8434, 0.4545], ["Ga", "2i", 0.4102, 0.4113, 0.7969], ["Al", "2i", 0.4709, 0.21, 0.2102], ["O", "2i", 0.0376, 0.3103, 0.5267], ["O", "2i", 0.0516, 0.276, 0.0557], ["O", "2i", 0.1235, 0.8831, 0.618], ["O", "2i", 0.1249, 0.8677, 0.1315], ["O", "2i", 0.197, 0.4721, 0.6954], ["O", "2i", 0.2207, 0.4358, 0.2195], ["O", "2i", 0.2924, 0.0622, 0.2753], ["O", "2i", 0.3099, 0.0189, 0.8047], ["O", "2i", 0.3752, 0.6338, 0.3697], ["O", "2i", 0.3802, 0.6229, 0.878], ["O", "2i", 0.4496, 0.2231, 0.4359], ["O", "2i", 0.4619, 0.1936, 0.9779]], "relaxed_in": "r²SCAN", "before_relaxation": {"source": "an ordered model of a disordered alloy, made by putting other elements into a structure from the Materials Project or the Crystallography Open Database and relaxing it with the learned potential PET-OMat", "space_group": "P-1", "cell": {"a": 7.597, "b": 7.713, "c": 8.473, "alpha": 72.73, "beta": 75.39, "gamma": 67.2}, "sites": [["Ga", "2i", 0.0273, 0.2907, 0.2883], ["Ga", "2i", 0.0934, 0.0891, 0.7054], ["Ga", "2i", 0.1639, 0.6591, 0.0439], ["Ga", "2i", 0.2268, 0.4575, 0.4614], ["Ga", "2i", 0.2767, 0.041, 0.0367], ["Ga", "2i", 0.3423, 0.8432, 0.4548], ["Ga", "2i", 0.4107, 0.4123, 0.7965], ["Al", "2i", 0.4709, 0.2104, 0.2097], ["O", "2i", 0.0386, 0.3102, 0.527], ["O", "2i", 0.0515, 0.2755, 0.0557], ["O", "2i", 0.1232, 0.8837, 0.6176], ["O", "2i", 0.1249, 0.8672, 0.132], ["O", "2i", 0.1971, 0.4721, 0.6955], ["O", "2i", 0.2212, 0.4351, 0.2187], ["O", "2i", 0.2944, 0.0625, 0.2752], ["O", "2i", 0.3102, 0.0174, 0.8051], ["O", "2i", 0.3753, 0.6344, 0.3695], ["O", "2i", 0.3806, 0.6232, 0.878], ["O", "2i", 0.4506, 0.2235, 0.4345], ["O", "2i", 0.4612, 0.1942, 0.9784]]}}, "notes_on_the_results": {"notes": ["Through its 4 to 6 O, each Ga shares edges with 0 to 3 Ga and 0 to 2 Al, and corners with 7 to 8 Ga (Ga–O–Ga 109 to 125°) and 0 to 2 Al. Through its 6 O, Al shares edges with 4 Ga, and corners with 7 Ga.", "No moments survive from a start with parallel spins.", "Whether the band gap is direct is left open, since the calculated cell is nearly 4 copies of a smaller one, whose bands it folds together."]}, "run_times": {"relaxation_and_ground_state": ["The learned potential PET-MAD, first guess at the structure, which DFT may not use (40 atoms): 13 s on 4 vCPUs (Intel Xeon).", "r²SCAN single point, 2 runs (40 atoms): 16 s (3×3×3 k-mesh, spin-polarised) and 27 s (100 k-points) on 16 vCPUs (AMD EPYC).", "r²SCAN relaxation (40 atoms, 3×3×3 k-mesh, 5 steps): 15 s on 16 vCPUs (AMD EPYC).", "r²SCAN single point with band energies, 3 runs (40 atoms, 3×3×3 k-mesh): from 9 s (bands at 15 k-points) to 31 s (bands at 105 k-points) on 16 vCPUs (AMD EPYC), summing to 53 s.", "Together these used 30 vCPU-minutes."]}}